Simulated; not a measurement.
{"formula": "Mo2Rh9Ir", "space_group": "P-1", "property": "Bader charges", "method": {"name": "r²SCAN, with Bader's analysis of the density", "program": "our DFT code", "known_error": "In our tests on over 100 crystals, our DFT code's and VASP's mean charges of an element differed by 0.01 e in the median, and by about 0.3 e at most, in perchlorates, where our DFT code's match a calculation with all the electrons."}, "notes": ["Sites are numbered by element in the order of the structure's list, and are given only where an element's atoms differ by 0.05 e or more.", "A Bader charge is not an oxidation state: in a salt it's usually smaller, and in an alloy it also counts how the atoms share the space.", "Our own script averages the atoms' charges, and gives any maximum of the density on a bond between two like atoms of a non-metal or metalloid to those atoms.", "Electrons between the atoms, as in an electride, count as an atom's unless the density has a maximum there.", "The values leave out spin–orbit coupling."], "values": {"mean_charges_e": {"Mo": 0.93, "Rh": -0.17, "Ir": -0.36}, "charges_of_unlike_sites_e": {"Rh1": -0.18, "Rh2": -0.14, "Rh3": -0.12, "Rh4": -0.24, "Rh5": -0.16}, "mean_basin_volumes_Å3": {"Mo": 12.4, "Rh": 14.2, "Ir": 15.7}}, "structure": {"cell": {"a": 4.684, "b": 6.054, "c": 6.058, "alpha": 84.29, "beta": 82.81, "gamma": 82.73}, "sites": [["Mo", "2i", 0.2498, 0.5929, 0.9085], ["Rh", "1a", 0, 0, 0], ["Rh", "2i", 0.0011, 0.3327, 0.6734], ["Rh", "2i", 0.2494, 0.9152, 0.5834], ["Rh", "2i", 0.2512, 0.2587, 0.2413], ["Rh", "2i", 0.4963, 0.825, 0.1687], ["Ir", "1h", 0.5, 0.5, 0.5]], "relaxed_in": "r²SCAN", "starting_structure": "a calculated one from the Alexandria database"}, "ground_state": {"method": "r²SCAN", "program": "our DFT code", "energy_above_hull_meV_per_atom": 86, "magnetic_order": "none"}, "run_times": {"this_property": ["Our DFT code, r²SCAN single point with Bader charges (12 atoms, 528 k-points): 62 s on 16 vCPUs (Intel Xeon)."]}}